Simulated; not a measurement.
{"formula": "Hf5Fe3", "space_group": "P4/mmm", "property": "orbital make-up of the electronic states", "method": {"name": "r²SCAN, with Löwdin's projections of the states", "program": "our DFT code", "known_error": "In our tests on 61 crystals, our DFT code and VASP agreed within 0.05 eV on a centre and 1 point on a share nine times in ten, but another choice of orbitals often changes a share by 10 to 60% of itself, and typically moves a centre by 0.1 eV, or by 0.3 for an early metal's d and 0.7 for a metal's p."}, "notes": ["Our DFT code projects the states on free atoms' orbitals, made orthogonal by Löwdin's method, and our own script averages over energy, so counts and shares are approximate.", "A shell's centre is the mean energy of the middle 80% of its filled states, over all its element's atoms, and its marks are the means around their 10% and 90% points. Its count includes its share of the bonds, so a formally empty shell has one too.", "Energies are from the Fermi level, and states are counted down to −12 eV, or −17 for Hf 5d. A shell may have gaps between its marks, so its centre is a mean and needn't be a level. Weight in a distant band can pull a mark far out, and the centre too.", "Densities of states are of both spins, and are converged to about 5%, except beside narrow peaks and in dips. Those at the Fermi level are averaged over about 0.1 eV, so beside a steep edge they take in its tail.", "The rest of the states lies in shells that aren't named, such as most elements' outer s, or in no orbital, as between the atoms. Most metals' empty p shells aren't projected on, so their neighbours' counts and shares take in part of that weight.", "These states are calculated without spin–orbit coupling, which would split Hf 5d.", "The remaining notes are on the crystal's structure and ground state.", "r²SCAN puts the magnetic metals Cr, Fe and Co too low in energy beside many of their compounds, so one that has been made can seem unstable, most of all where that element is among its competing phases.", "r²SCAN can give a metal moments that are too large, or that the real one lacks, and can choose the wrong order."], "values": {"filled_shells": {"Hf 5d": {"electrons_per_atom": 3.1, "centre_eV": -2.08, "lower_mark_eV": -3.9, "upper_mark_eV": -0.6}, "Fe 3d": {"electrons_per_atom": 6.9, "centre_eV": -1.68, "lower_mark_eV": -3.1, "upper_mark_eV": -0.6}}, "states_at_the_fermi_level_per_eV_per_atom": 0.64, "mean_states_per_eV_per_atom_in_ranges_from_the_fermi_level": {"−1.5 to 0 eV": 1.36, "−0.3 to 0 eV": 0.62, "0 to 0.3 eV": 0.89, "0 to 1.5 eV": 0.74}, "shares_at_the_fermi_level_percent": {"Hf 5d": 61, "Fe 3d": 25, "the rest": 14}, "states_at_the_fermi_level_per_eV_per_atom_of_its_element": {"Hf 5d": 0.62, "Fe 3d": 0.43}}, "structure": {"cell": {"a": 3.179, "c": 13.815}, "sites": [["Hf", "1a", 0, 0, 0], ["Hf", "2g", 0, 0, 0.224], ["Hf", "2h", 0.5, 0.5, 0.3878], ["Fe", "1b", 0, 0, 0.5], ["Fe", "2h", 0.5, 0.5, 0.1157]], "relaxed_in": "r²SCAN", "starting_structure": "a calculated one from the Alexandria database"}, "ground_state": {"method": "r²SCAN", "program": "our DFT code", "energy_above_hull_meV_per_atom": 93, "magnetic_order": "ferromagnetic"}, "notes_on_the_results": {"notes": ["Within 1.5 eV of the Fermi level the density of states, per eV and atom and averaged over about 0.1 eV, is highest (2.05) at the lower end of that range. Within 1.5 eV of the Fermi level it is lowest (0.56) at −0.10 eV."]}, "run_times": {"this_property": ["Our DFT code, r²SCAN single point with density of states (8 atoms, 363 k-points, 2,205-point k-mesh for the density of states, spin-polarised): 71 s on 16 vCPUs (Intel Xeon)."]}}